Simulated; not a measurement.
{"series": "H in the O vacancy → the vacancy + H on a nearby anion, in a cell of charge +1, at the vacancy that O238 leaves in a stack of amorphous HfO₂ on amorphous InGa₃Zn₂O₈, and in stacks made from the same glass, by the channel's share of In among In and Ga", "what_changes": "the channel's share of In among In and Ga, and with it the glass's own bonds and built-in field, as it rearranged when its cations were replaced. So a change between members is partly an accident of this small cell, and needn't have the sign of the mean over a film", "about": "These values are gathered from the members' own records, and the series may have further members that aren't given here. A pair of members is compared in the methods that have both. The methods disagree on it if two put it in opposite orders, each by more than any stated margin, and it's otherwise too close to tell if one is within that margin. Signs are counted likewise. A percentage is null where the mean size is within the margin. Agreement between methods doesn't show that they're right.", "quantities": [{"quantity": "the barrier from the start, in eV", "methods_and_checks": ["Plane-wave PAW DFT, with waves that fade out about a cutoff of 510 eV and end at 561, the one k-point (¼, ¼, ¼) and 0.01 eV of Gaussian smearing. A learned potential proposed each route, and r²SCAN and HSE06 each relaxed its ends and its elastic band, unless a member's note says otherwise. The other hybrids are single points on HSE06's path, and the other functionals on r²SCAN's. Each member has its own lowest route, so the partner atoms can differ, as well as what the series changes. A route has a start and an end. Each is this route's own local minimum, with the reactants or the products side by side, and their lowest form can lie well under it. Against 10 measured activation energies of H₂'s reaction with dangling bonds and of the H's loss, with zero-point terms, HSE06 was 0.35 eV off on average (16% of their size). That missed our marks, but beat predicting no change between like cases. The others' mean misses were: HISS 0.36 eV (17%), r²SCAN 0.39 eV (18%). At the Si and Ge of a channel, its barriers counted from H₂ in the gas were on average 0.33 eV too low (21%), and its energies to free an H atom 0.48 eV too high (18%). Some of the measured barriers count from H₂ dissolved in the oxide, which could move that first error by 0.1 eV (6%) either way. Those are all in Si, SiGe, SiC or SiO₂, and no other material's, passivant's or step's energy was checked."], "members": [{"member": "25%: a vacancy of O, with amorphous InGa₃Zn₂O₈", "note": "In HSE06 and r²SCAN an atom over 5 Å away moves by over 0.4 Å between the ends, so the energies may include a change in the stack itself. In r²SCAN another route's end, with the products placed otherwise, lies 0.30 eV under this one's, so the barrier from there is that much higher. The two paths differ in whether Ga6–O93 changes, so some of the functionals' spread may come from that.", "HSE06": 1.15, "HISS": 1.31, "r²SCAN": 1.08}, {"member": "50%: a vacancy of O, with amorphous InGaZnO₄", "note": "In r²SCAN another route's end, with the products placed otherwise, lies 0.31 eV under this one's, so the barrier from there is that much higher. The two paths differ in whether Zn52–O96, Zn53–O99 and Zn53–O67 change, so some of the functionals' spread may come from that.", "HSE06": 1.5, "HISS": 1.68, "r²SCAN": 1.51}, {"member": "75%: a vacancy of O, with amorphous In₃GaZn₂O₈", "note": "In r²SCAN an atom over 5 Å away moves by over 0.4 Å between the ends, so the energies may include a change in the stack itself. In r²SCAN another route's end, with the products placed otherwise, lies 0.31 eV under this one's, so the barrier from there is that much higher. The two paths differ in whether In5–O195, In35–H261, In36–O222 and In5–O260 change, so some of the functionals' spread may come from that.", "HSE06": 1.41, "HISS": 1.68, "r²SCAN": 1.39}], "agreement": {"margin": 0.05, "all methods": {"on_each_member's_sign": {"agree": 3, "disagree": 0}, "on_each_pair's_order": {"agree": 2, "disagree": 0, "too_close_to_tell": 1}}, "HISS against HSE06": {"on_each_member's_sign": {"agree": 3, "disagree": 0}, "on_each_pair's_order": {"agree": 2, "disagree": 0, "too_close_to_tell": 1}, "mean_difference": 0.203, "mean_absolute_difference_as_percent_of_the_mean_size": 15.0, "mean_absolute_difference_in_changes_between_members_as_percent_of_their_mean_size": 31.4}, "r²SCAN against HSE06": {"on_each_member's_sign": {"agree": 3, "disagree": 0}, "on_each_pair's_order": {"agree": 3, "disagree": 0}, "mean_difference": -0.0267, "mean_absolute_difference_as_percent_of_the_mean_size": 2.5, "mean_absolute_difference_in_changes_between_members_as_percent_of_their_mean_size": 22.9}}}, {"quantity": "the reverse barrier, in eV", "methods_and_checks": ["Plane-wave PAW DFT, with waves that fade out about a cutoff of 510 eV and end at 561, the one k-point (¼, ¼, ¼) and 0.01 eV of Gaussian smearing. A learned potential proposed each route, and r²SCAN and HSE06 each relaxed its ends and its elastic band, unless a member's note says otherwise. The other hybrids are single points on HSE06's path, and the other functionals on r²SCAN's. Each member has its own lowest route, so the partner atoms can differ, as well as what the series changes. A route has a start and an end. Each is this route's own local minimum, with the reactants or the products side by side, and their lowest form can lie well under it. Against 10 measured activation energies of H₂'s reaction with dangling bonds and of the H's loss, with zero-point terms, HSE06 was 0.35 eV off on average (16% of their size). That missed our marks, but beat predicting no change between like cases. The others' mean misses were: HISS 0.36 eV (17%), r²SCAN 0.39 eV (18%). At the Si and Ge of a channel, its barriers counted from H₂ in the gas were on average 0.33 eV too low (21%), and its energies to free an H atom 0.48 eV too high (18%). Some of the measured barriers count from H₂ dissolved in the oxide, which could move that first error by 0.1 eV (6%) either way. Those are all in Si, SiGe, SiC or SiO₂, and no other material's, passivant's or step's energy was checked."], "members": [{"member": "25%: a vacancy of O, with amorphous InGa₃Zn₂O₈", "note": "In HSE06 and r²SCAN an atom over 5 Å away moves by over 0.4 Å between the ends, so the energies may include a change in the stack itself. In r²SCAN another route's end, with the products placed otherwise, lies 0.30 eV under this one's, so the barrier from there is that much higher. The two paths differ in whether Ga6–O93 changes, so some of the functionals' spread may come from that.", "HSE06": 0.27, "HISS": 0.28, "r²SCAN": 0.19}, {"member": "50%: a vacancy of O, with amorphous InGaZnO₄", "note": "In r²SCAN another route's end, with the products placed otherwise, lies 0.31 eV under this one's, so the barrier from there is that much higher. The two paths differ in whether Zn52–O96, Zn53–O99 and Zn53–O67 change, so some of the functionals' spread may come from that.", "HSE06": 0.53, "HISS": 0.58, "r²SCAN": 0.39}, {"member": "75%: a vacancy of O, with amorphous In₃GaZn₂O₈", "note": "In r²SCAN an atom over 5 Å away moves by over 0.4 Å between the ends, so the energies may include a change in the stack itself. In r²SCAN another route's end, with the products placed otherwise, lies 0.31 eV under this one's, so the barrier from there is that much higher. The two paths differ in whether In5–O195, In35–H261, In36–O222 and In5–O260 change, so some of the functionals' spread may come from that.", "HSE06": 0.47, "HISS": 0.53, "r²SCAN": 0.33}], "agreement": {"margin": 0.05, "all methods": {"on_each_member's_sign": {"agree": 3, "disagree": 0}, "on_each_pair's_order": {"agree": 2, "disagree": 0, "too_close_to_tell": 1}}, "HISS against HSE06": {"on_each_member's_sign": {"agree": 3, "disagree": 0}, "on_each_pair's_order": {"agree": 2, "disagree": 0, "too_close_to_tell": 1}, "mean_difference": 0.04, "mean_absolute_difference_as_percent_of_the_mean_size": 9.4, "mean_absolute_difference_in_changes_between_members_as_percent_of_their_mean_size": 19.2}, "r²SCAN against HSE06": {"on_each_member's_sign": {"agree": 3, "disagree": 0}, "on_each_pair's_order": {"agree": 3, "disagree": 0}, "mean_difference": -0.12, "mean_absolute_difference_as_percent_of_the_mean_size": 28.3, "mean_absolute_difference_in_changes_between_members_as_percent_of_their_mean_size": 23.1}}}, {"quantity": "the reaction energy, in eV", "methods_and_checks": ["Plane-wave PAW DFT, with waves that fade out about a cutoff of 510 eV and end at 561, the one k-point (¼, ¼, ¼) and 0.01 eV of Gaussian smearing. A learned potential proposed each route, and r²SCAN and HSE06 each relaxed its ends and its elastic band, unless a member's note says otherwise. The other hybrids are single points on HSE06's path, and the other functionals on r²SCAN's. Each member has its own lowest route, so the partner atoms can differ, as well as what the series changes. A route has a start and an end. Each is this route's own local minimum, with the reactants or the products side by side, and their lowest form can lie well under it. Against 10 measured activation energies of H₂'s reaction with dangling bonds and of the H's loss, with zero-point terms, HSE06 was 0.35 eV off on average (16% of their size). That missed our marks, but beat predicting no change between like cases. The others' mean misses were: HISS 0.36 eV (17%), r²SCAN 0.39 eV (18%). At the Si and Ge of a channel, its barriers counted from H₂ in the gas were on average 0.33 eV too low (21%), and its energies to free an H atom 0.48 eV too high (18%). Some of the measured barriers count from H₂ dissolved in the oxide, which could move that first error by 0.1 eV (6%) either way. Those are all in Si, SiGe, SiC or SiO₂, and no other material's, passivant's or step's energy was checked."], "members": [{"member": "25%: a vacancy of O, with amorphous InGa₃Zn₂O₈", "note": "In HSE06 and r²SCAN an atom over 5 Å away moves by over 0.4 Å between the ends, so the energies may include a change in the stack itself. In r²SCAN another route's end, with the products placed otherwise, lies 0.30 eV under this one's, so the barrier from there is that much higher. The two paths differ in whether Ga6–O93 changes, so some of the functionals' spread may come from that.", "HSE06": 0.88, "HISS": 1.03, "r²SCAN": 0.89}, {"member": "50%: a vacancy of O, with amorphous InGaZnO₄", "note": "In r²SCAN another route's end, with the products placed otherwise, lies 0.31 eV under this one's, so the barrier from there is that much higher. The two paths differ in whether Zn52–O96, Zn53–O99 and Zn53–O67 change, so some of the functionals' spread may come from that.", "HSE06": 0.97, "HISS": 1.1, "r²SCAN": 1.11}, {"member": "75%: a vacancy of O, with amorphous In₃GaZn₂O₈", "note": "In r²SCAN an atom over 5 Å away moves by over 0.4 Å between the ends, so the energies may include a change in the stack itself. In r²SCAN another route's end, with the products placed otherwise, lies 0.31 eV under this one's, so the barrier from there is that much higher. The two paths differ in whether In5–O195, In35–H261, In36–O222 and In5–O260 change, so some of the functionals' spread may come from that.", "HSE06": 0.94, "HISS": 1.16, "r²SCAN": 1.06}], "agreement": {"margin": 0.05, "all methods": {"on_each_member's_sign": {"agree": 3, "disagree": 0}, "on_each_pair's_order": {"agree": 2, "disagree": 0, "too_close_to_tell": 1}}, "HISS against HSE06": {"on_each_member's_sign": {"agree": 3, "disagree": 0}, "on_each_pair's_order": {"agree": 2, "disagree": 0, "too_close_to_tell": 1}, "mean_difference": 0.167, "mean_absolute_difference_as_percent_of_the_mean_size": 17.9, "mean_absolute_difference_in_changes_between_members_as_percent_of_their_mean_size": 100.0}, "r²SCAN against HSE06": {"on_each_member's_sign": {"agree": 3, "disagree": 0}, "on_each_pair's_order": {"agree": 2, "disagree": 0, "too_close_to_tell": 1}, "mean_difference": 0.09, "mean_absolute_difference_as_percent_of_the_mean_size": 9.7, "mean_absolute_difference_in_changes_between_members_as_percent_of_their_mean_size": 144.4}}}]}